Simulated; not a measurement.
{"material": "A free film of monoclinic (P2₁/c) ZrO2 with (100) faces, 8 layers of cations thick, at its crystal's own lattice, bare", "series": ["A free film of ZrO2 with faces that come from the fluorite cube's {100}, 8 layers of cations thick, at its crystal's own lattice, bare. What changes is the phase and its face.", "A free film of monoclinic (P2₁/c) ZrO2 with (100) faces, at its crystal's own lattice, bare. What changes is the thickness.", "A free film of a compound in the phase monoclinic (P2₁/c) with (100) faces, 8 layers of cations thick, at its crystal's own lattice, bare. What changes is the compound."], "method": "Plane-wave PAW DFT in VASP 6.6.1, with static nuclei and a 600 eV cutoff, on a neutral periodic film of Zr16O32 with 14 Å of vacuum and a dipole correction. It was cut from the crystal's r²SCAN+rVV10 structure (indexed on a cell of 5.130, 5.234 and 5.291 Å at 90.0°, 99.1° and 90.0°), with a face of 5.234 × 5.291 Å at 90.0°. Energies are on a 2×2 k-mesh that is shifted off Γ. Levels are on a 2×2 one with Γ, which can miss a band's edge, and so are HSE06's energies, as differences from r²SCAN+rVV10's. One-shot HSE06 is HSE06's energy and levels on r²SCAN+rVV10's orbitals, without self-consistency. There is no vibrational energy, substrate or electrode. The learned potential PET-MAD, with an electrostatic term of ours, relaxed 154 arrangements of a face on 1 cut between the layers of cations, with the inside held, and then 22 whole films. It also relaxed 4 starts made from the forms that like films take at another thickness or strain, in a smaller cell or in a like compound. With steps from PET-MAD, r²SCAN+rVV10 relaxed 2 structures, and this is the lowest that keeps the phase. The others ended +0.00 eV from it. No larger cell was searched, and no other phase unless this film or a like one fell into it. Every atom was free, with no symmetry. The other functionals' values are single points on that structure and on its crystal's. By our own marks, a film keeps its phase if at most a twentieth of its middle layers' bonds break, as few are new, and as vectors they lie within 0.42 Å of the crystal's on average. A bond that moves by over 1.2 Å counts as broken.", "known_errors": ["r²SCAN+rVV10's bare surface energies, as means over Wulff shapes, against 17 measured on oxides, nearly all by calorimetry on powders: 28% off on average (our mark is 25%), and 7 are too large in size; the changes between them are 79% off (mark 50%), and 37 of 49 go the right way. This missed our marks. The measurements disagree too: monoclinic ZrO2 has 3.45 J/m² by its heat of solution (Radha et al., 2009), and 1.93 by that of adsorbing water (Drazin and Castro, 2015).", "r²SCAN+rVV10's shifts of the outer atoms, against 18 from diffraction on TiO2, Al2O3, MgO and ZnO: 64% off on average (our mark is 40%), and 12 are too large in size; 16 of 18 have the right sign. This missed our marks.", "The crystals' ionisation energies in HSE06, one-shot or self-consistent, against 9 from photoemission on oxides and GaN: 7% off on average (our mark is 10%), and 3 are too large in size; the changes between them are 71% off (mark 50%), and 24 of 27 go the right way. This missed our marks.", "A search with twice the effort, from another seed, found a lower form, by over 0.02 J/m², in 0 of 40 bare films that keep their phase. The largest gain was 0.00 J/m², or 0% of their mean surface energy.", "The records give the forms so found, but a film with no such start may have missed as much.", "In PBEsol, Quantum ESPRESSO's energies for each area differ from VASP's by 1.1% on average, in 82 of our bare films.", "On average over the 319 of our bare ZrO2 films that had both, one-shot HSE06 differs from self-consistent HSE06 by 0.2% in the energy for each area, +0.05 eV (+0.6%) in the ionisation energy and +0.12 eV (+2.4%) in the gap."], "thickness_at_the_crystal's_density_nm": 2.03, "r²SCAN+rVV10_phase": "Of the 68 bonds that its middle has as cut, it has broken 0, and it has made 0 new. As vectors they lie 0.02 Å from the crystal's. The coordination there is 6.7. So it keeps its phase.", "energies": {"about": "The film's energy over that of its crystal, for the area of its two faces, so it's their mean.", "surface_energy_J_per_m2": {"r²SCAN+rVV10": 1.952, "r²SCAN": 1.731, "PBEsol": 1.599, "LDA": 1.821, "one-shot HSE06": 1.627, "HSE06": 1.625, "spread_as_percent_of_the_main_value": 18}, "the_compound's_usual_phase": "monoclinic (P2₁/c)", "the_film's_energy_over_that_phase's_crystal_meV_per_cation": {"r²SCAN+rVV10": 421.7, "r²SCAN": 373.9, "PBEsol": 345.4, "LDA": 393.3, "one-shot HSE06": 351.5, "HSE06": 351.1}}, "r²SCAN+rVV10_stress": {"about": "The film's stress beyond its crystal's, as the mean of its two faces. It's positive where a face would shrink, and x is along the cell's first axis.", "surface_stress_N_per_m": {"xx": 0.7, "yy": -0.59, "xy": 0.0}}, "levels_eV": {"the_top's_vacuum_over_the_bottom's": {"r²SCAN+rVV10": 0.0, "r²SCAN": 0.0, "PBEsol": 0.0, "LDA": 0.0, "HSE06": 0.0}, "about_the_edges": "Against the vacuum beside each face. The film's own edges are its last filled and first empty levels, wherever in the film they lie. The crystal's edges are those of the bulk, placed by the mean potential at the middle layers' cations, so they leave out surface states and confinement.", "the_film's_own_edges": {"r²SCAN+rVV10": {"top": {"ionisation_energy": 7.53, "electron_affinity": 3.59}, "bottom": {"ionisation_energy": 7.53, "electron_affinity": 3.59}, "gap": 3.94}, "one-shot HSE06": {"top": {"ionisation_energy": 8.26, "electron_affinity": 3.15}, "bottom": {"ionisation_energy": 8.26, "electron_affinity": 3.15}, "gap": 5.11}, "HSE06": {"top": {"ionisation_energy": 8.24, "electron_affinity": 3.25}, "bottom": {"ionisation_energy": 8.24, "electron_affinity": 3.25}, "gap": 4.99}}, "the_crystal's_edges": {"r²SCAN+rVV10": {"top": {"ionisation_energy": 7.76, "electron_affinity": 3.62}, "bottom": {"ionisation_energy": 7.76, "electron_affinity": 3.62}, "gap": 4.14}, "one-shot HSE06": {"top": {"ionisation_energy": 8.5, "electron_affinity": 3.18}, "bottom": {"ionisation_energy": 8.5, "electron_affinity": 3.18}, "gap": 5.32}, "HSE06": {"top": {"ionisation_energy": 8.5, "electron_affinity": 3.28}, "bottom": {"ionisation_energy": 8.5, "electron_affinity": 3.28}, "gap": 5.22}}}, "r²SCAN+rVV10_structure": {"about": "Coordinations are Hoppe's effective ones, with their weighted bond lengths. An anion's charge is Bader's, with its hydrogens'. A face's anions are those down to 1.2 Å under its outer layer of cations.", "space_group_within_0.05_A": "P2_1/c", "its_cut_leaves_two_like_faces": true, "the_crystal": {"coordination": 6.7, "bond_A": 2.143, "bader_charge_e": 2.67, "anions": ["4 O on 3 cations at 2.10 Å, -1.31 e", "4 O on 4 cations at 2.21 Å, -1.36 e"]}, "layers_of_cations_from_the_top": {"coordination": [5.2, 6.7, 6.7, 6.7, 6.7, 6.7, 6.7, 5.2], "bond_A": [2.086, 2.139, 2.144, 2.143, 2.143, 2.144, 2.139, 2.086], "bader_charge_e": [2.58, 2.66, 2.67, 2.67, 2.67, 2.67, 2.66, 2.58]}, "spacings_between_them_A": [2.216, 2.807, 2.261, 2.805, 2.261, 2.807, 2.216], "their_changes_from_the_crystal's_percent": [-2.1, 0.2, -0.1, 0.1, -0.1, 0.2, -2.1], "each_face's_anions_and_any_foreign_ones_inside": {"top": ["2 O on 2 cations at 1.98 Å, -1.21 e", "2 O on 4 cations at 2.25 Å, -1.39 e"], "bottom": ["2 O on 2 cations at 1.98 Å, -1.21 e", "2 O on 4 cations at 2.25 Å, -1.39 e"]}, "cell_A": [[5.234, 0.0, 0.0], [0.0, 5.291, 0.0], [0.0, 0.0, 33.4]], "fractional_positions": {"O": "0.8171 0.9098 0.7910; 0.6828 0.4099 0.7910; 0.2381 0.3625 0.7371; 0.2617 0.8626 0.7371; 0.7434 0.8337 0.7169; 0.7564 0.3336 0.7169; 0.1585 0.7531 0.6630; 0.3413 0.2532 0.6629; 0.6560 0.6007 0.6404; 0.8440 0.1007 0.6403; 0.2407 0.5148 0.5838; 0.2590 0.0148 0.5838; 0.7419 0.9901 0.5679; 0.7577 0.4902 0.5679; 0.1573 0.9041 0.5112; 0.3421 0.4042 0.5112; 0.6574 0.7528 0.4888; 0.8421 0.2529 0.4888; 0.2417 0.6668 0.4321; 0.2576 0.1668 0.4321; 0.7404 0.1421 0.4162; 0.7588 0.6421 0.4162; 0.1555 0.0560 0.3597; 0.3436 0.5561 0.3596; 0.6581 0.9036 0.3371; 0.8410 0.4037 0.3370; 0.2429 0.8230 0.2831; 0.2559 0.3230 0.2831; 0.7376 0.2941 0.2629; 0.7611 0.7942 0.2629; 0.3163 0.7470 0.2090; 0.1823 0.2471 0.2090", "Zr": "0.9303 0.6076 0.7601; 0.5695 0.1076 0.7601; 0.4504 0.5931 0.6937; 0.0494 0.0931 0.6937; 0.9558 0.7588 0.6097; 0.5440 0.2587 0.6097; 0.4572 0.7465 0.5420; 0.0423 0.2466 0.5420; 0.9571 0.9104 0.4580; 0.5422 0.4104 0.4580; 0.4555 0.8982 0.3903; 0.0437 0.3982 0.3903; 0.9499 0.0636 0.3063; 0.5490 0.5636 0.3063; 0.0689 0.5492 0.2399; 0.4297 0.0492 0.2399"}}, "run_times": ["a crystal's r²SCAN+rVV10 relaxation in VASP, with steps from PET-MAD (12 atoms): 274 s on 16 vCPUs (AMD EPYC).", "a search of the faces with the learned potential PET-MAD, 2 runs (48 atoms): 135 to 301 s each on 16 vCPUs (AMD EPYC).", "a film's r²SCAN+rVV10 relaxation in VASP, with steps from PET-MAD, 2 runs (48 atoms): 681 to 813 s each on 16 vCPUs (AMD EPYC).", "relaxations with the learned potential PET-MAD (48 atoms): 24 s on 8 vCPUs (AMD EPYC).", "a film's single points in VASP, in r²SCAN+rVV10, r²SCAN, PBEsol and the LDA, with Bader's charges by critic2 (48 atoms): 1,244 s on 16 vCPUs (AMD EPYC).", "a film's one-shot HSE06 single point in VASP, after one in r²SCAN+rVV10 (48 atoms): 731 s on 16 vCPUs (AMD EPYC).", "a film's HSE06 single point in VASP, after one in r²SCAN+rVV10 (48 atoms): 3,429 s on 32 vCPUs (Intel Xeon).", "a crystal's single points in VASP, in r²SCAN+rVV10, r²SCAN, PBEsol and the LDA, with Bader's charges by critic2 (12 atoms): 187 s on 8 vCPUs (AMD EPYC).", "a crystal's one-shot HSE06 single point in VASP, after one in r²SCAN+rVV10, 2 runs (12 atoms): 177 to 197 s each on 8 vCPUs (AMD EPYC).", "a crystal's HSE06 single point in VASP, after one in r²SCAN+rVV10 (12 atoms): 854 s on 16 vCPUs (AMD EPYC).", "a crystal's single points in VASP, in r²SCAN+rVV10, r²SCAN, PBEsol and the LDA, with Bader's charges by critic2 (12 atoms): 179 s on 16 vCPUs (AMD EPYC).", "a crystal's HSE06 single point in VASP, after one in r²SCAN+rVV10 (12 atoms): 1,148 s on 32 vCPUs (AMD EPYC)."]}